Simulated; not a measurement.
{"formula": "ZnO", "space_group": "P6_3mc", "property": "a U for most anions' p and metals' d shells, and the gap", "method": {"name": "ACBN0, starting from the crystal as relaxed in r²SCAN", "program": "Octopus 16.4; Quantum ESPRESSO 7.5", "run_in": "PBEsol+U by ACBN0", "as_run": ["Octopus calculated a U, less its J, for each shell below, from its own orbitals and occupations by ACBN0, self-consistently in PBEsol, without spin or spin–orbit coupling and with no atom moved."], "by_quantity": ["band gap: PBEsol with ACBN0's U's"], "in_general": "ACBN0 gives most anions' p shells and most metals' filled or filling d shells a U, from their Hartree–Fock energy, self-consistently in PBEsol without spin–orbit coupling. Its orbitals aren't orthogonalised, which can change gaps by 1 eV. A magnet starts from its ground state's order, and its orbitals' states aren't searched. On 67 crystals, four magnetic, our tests missed measured gaps by 0.5 eV on average, and by up to 2.4. Octopus calculates the U's and the bands, and Quantum ESPRESSO checks the gap with the same U's. Our own scripts read the gaps from them."}, "notes": ["Octopus calculated a U, less its J, for each shell below, from its own orbitals and occupations by ACBN0, self-consistently in PBEsol, without spin or spin–orbit coupling and with no atom moved.", "Hubbard U: Zn 3d 14.08 and O 2p 6.03 eV. No other shell gets one. A state counts towards a U by its share on that shell, so the U is smaller, often by half, where the shell's band mixes with another.", "The band edges were sought on the k-mesh, and at the ground state's own edges and nearest valleys."], "values": {"band_gap_by_ACBN0_in_eV": 3.01, "mean_U_of_the_most_electronegative_anion's_p_shell_by_ACBN0_in_eV": 6.0}, "structure": {"cell": {"a": 3.236, "c": 5.21}, "sites": [["Zn", "2b", "1/3", "2/3", 0], ["O", "2b", "1/3", "2/3", 0.3798]], "relaxed_in": "r²SCAN", "starting_structure": "a measured one from the Crystallography Open Database"}, "notes_on_the_results": {"notes": ["Band gap: those U's give 3.01 eV (Quantum ESPRESSO, which checks it, gives 3.06 eV). It is direct. In plain PBEsol, on the same structure, the gap is 0.76 eV."]}, "run_times": {"this_calculation": ["Octopus, PBEsol ACBN0 self-consistent DFT+U ground state with a second run without U (4 atoms, 144 k-points, 20×20×32 real-space grid): 3.5 min on 16 vCPUs (Intel Xeon)."]}}